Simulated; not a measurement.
{"formula": "La2Pt4AuSn3", "space_group": "P-4m2", "property": "electric field gradients and quadrupole couplings", "method": {"name": "r²SCAN", "program": "dft", "known_error": "These runs use's own PAW data, which differ from the ground state's."}, "notes": ["The gradients are for atoms at rest. Vzz is the tensor's principal value of largest size. A coupling is the size of eQVzz/h, for the isotope's tabulated quadrupole moment Q (Stone, IAEA, INDC(NDS)-0833, 2021). A site's number counts its element's sites in the structure's order.", "Spin–orbit coupling is left out, which can move the gradients at and beside Pt, Au and Sn. In our tests it moved some heavy elements' by next to nothing, and Bi's in Bi₂Se₃ by over half."], "caution": "Some of these results are doubtful; see the notes after them.", "structure": {"cell": {"a": 4.544, "c": 10.857}, "sites": [["La", "2g", 0, 0.5, 0.2574], ["Pt", "1a", 0, 0, 0], ["Pt", "1b", 0.5, 0.5, 0], ["Pt", "2g", 0, 0.5, 0.6367], ["Au", "1c", 0.5, 0.5, 0.5], ["Sn", "1d", 0, 0, 0.5], ["Sn", "2g", 0, 0.5, 0.8737]], "relaxed_in": "r²SCAN", "starting_structure": "a calculated one from the Alexandria database"}, "values": {"sites": {"La": {"Vzz_1e21_V_per_m2": -3.07, "asymmetry": 0.84, "isotope": "139La", "quadrupole_coupling_size_MHz": 15.3, "highest_NQR_line_MHz": 3.02}, "Pt1": {"Vzz_1e21_V_per_m2": null}, "Pt2": {"Vzz_1e21_V_per_m2": -1.52, "asymmetry": 0.0}, "Pt3": {"Vzz_1e21_V_per_m2": 10.9, "asymmetry": 0.44}, "Au": {"Vzz_1e21_V_per_m2": 12.0, "asymmetry": 0.0, "Vzz_axis": "along c", "isotope": "197Au", "quadrupole_coupling_size_MHz": 159, "highest_NQR_line_MHz": 79.6}, "Sn1": {"Vzz_1e21_V_per_m2": -6.57, "asymmetry": 0.0}, "Sn2": {"Vzz_1e21_V_per_m2": -4.27, "asymmetry": 0.23}}}, "ground_state": {"method": "r²SCAN", "program": "dft", "energy_above_hull_meV_per_atom": 59, "magnetic_order": "none"}, "notes_on_the_results": {"notes": ["In 10²¹ V/m², Vzz comes out as −0.44 (asymmetry 0.00) at Pt1. That isn't given as a value, since it changes much with the k-points.", "By Löwdin's projections in the DFT code, Au's d orbitals hold 9.67 electrons, and dxy + dx²−y² − (dxz + dyz)/2 − dz² is 0.00, with z along the axis of Vzz. These counts move charge from anions to cations, so they compare only between sites with like neighbours, and to about 0.03 electron. A positive imbalance makes Vzz more positive, but uneven p orbitals, which aren't counted, often outweigh it.", "The gradient at Pt2 and Pt3 is what is left of large parts that cancel.", "The gradient at Au is less sure than the known error says. Those of linear gold(I) were 11 to 38% too small, and those of square-planar gold(III) up to 1.9 mm/s off, most of all where the measured one is near zero.", "At La, Pt2, Pt3, Sn1 and Sn2, a coarser mesh of k-points may change the gradient by up to a quarter, or by 0.04 × 10²¹ V/m² where it is small.", "We haven't compared a gradient at Pt2 and Pt3 with measurement, so the known error doesn't cover it.", "Where the asymmetry is near 1, Vzz's sign and axis say little."]}, "run_times": {"this_property": ["r²SCAN single point with electric field gradients (10 atoms, 1,690 k-points): 2.4 min on 4 vCPUs (Intel Xeon).", "r²SCAN single point with electric field gradients on a coarser k-mesh as a check (10 atoms, 784 k-points): 91 s on 4 vCPUs (Intel Xeon).", "r²SCAN single point (10 atoms, 384 k-points): 47 s on 4 vCPUs (AMD EPYC).", "Together these used 19 vCPU-minutes."]}}